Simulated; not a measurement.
{"formula": "Sc3Cu2In", "space_group": "P4/mmm", "property": "relaxed structure and formation energy", "method": {"name": "r²SCAN", "program": "dft", "known_error": "On alloys and other crystals with few anions or none in our tests, it missed measured formation enthalpies by 0.05 eV per atom and volumes by 1.5% on average. Its competing phases and elements may have used any of our builds. Put on one zero, their energies agreed within 0.13 meV per atom in nine of ten, but about one magnetic run in fifty ended in another state."}, "notes": ["A learned potential took the relaxation's first steps, and DFT finished it. No distortion of lower symmetry was looked for, except any that an order of spins or orbitals brings, so the crystal may be unstable against one.", "The hull is built from a list of measured and predicted phases of these elements, in the same method. Most of those were relaxed by a learned potential and then loosely by DFT, which in a few left the potential's cell as it was.", "In our tests the cohesive energies of 22 transition metals missed by 0.4 eV per atom on average, and a compound carries its elements' errors in proportion.", "The states at the Fermi level are averaged over about 0.1 eV.", "A label such as Sc1 counts that element's sites, in the structure's order.", "The formation energy is relative to hcp Sc (ferromagnetic in r²SCAN, unlike the real metal; the moments lower that metal by about 40 meV per Sc atom), fcc Cu and tetragonal In.", "Our list of phases has no other structure of this formula, so none was compared."], "structure": {"cell": {"a": 3.278, "c": 10.472}, "sites": [["Sc", "1a", 0, 0, 0], ["Sc", "2g", 0, 0, 0.3031], ["Cu", "2h", 0.5, 0.5, 0.1528], ["In", "1d", 0.5, 0.5, 0.5]], "relaxed_in": "r²SCAN", "before_relaxation": {"source": "a calculated one from the Alexandria database", "space_group": "P4/mmm", "cell": {"a": 3.275, "c": 10.681}, "sites": [["Sc", "1a", 0, 0, 0], ["Sc", "2g", 0, 0, 0.304], ["Cu", "2h", 0.5, 0.5, 0.1523], ["In", "1d", 0.5, 0.5, 0.5]]}}, "values": {"formation_energy_eV_per_atom": -0.362, "energy_above_hull_meV_per_atom": 21, "cohesive_energy_eV_per_atom": 4.07, "band_gap_eV": 0.0, "states_at_fermi_level_per_eV_per_atom": 0.65, "unenhanced_sommerfeld_coefficient_mJ_per_K2_per_mol_of_atoms": 1.54, "density_g_per_cm3": 5.56, "volume_Å3_per_atom": 18.75, "magnetic_order": "none", "dimensions_of_bonding": 3, "is_polar": false, "nearest_neighbours_Å": {"Sc–Cu": 2.8, "Sc–In": 3.1}, "neighbours": {"Sc1": "8 Cu at 2.82 Å and 6 Sc (2 at 3.17 and 4 at 3.28 Å)", "Sc2": "4 Cu at 2.80 Å, 4 In at 3.10 Å and 5 Sc (1 at 3.17 and 4 at 3.28 Å)", "Cu": "8 Sc (4 at 2.80 and 4 at 2.82 Å) and 5 Cu (1 at 3.20 and 4 at 3.28 Å)", "In": "8 Sc at 3.10 Å and 4 In at 3.28 Å"}, "shortest_distances_of_other_pairs_Å": {"Cu–In": 3.64}, "lowest_mixture_of_other_formulas": [{"formula": "Sc2Cu2In", "space_group": "P4/mbm", "share_of_atoms": 0.417, "formation_energy_eV_per_atom": -0.419, "structure_is_from": "the Materials Project"}, {"formula": "ScCu", "space_group": "Pm-3m", "share_of_atoms": 0.333, "formation_energy_eV_per_atom": -0.27, "structure_is_from": "the Materials Project"}, {"formula": "Sc2In", "space_group": "P6_3/mmc", "share_of_atoms": 0.25, "formation_energy_eV_per_atom": -0.477, "structure_is_from": "the Materials Project"}], "energy_above_that_mixture_meV_per_atom": 21}, "notes_on_the_results": {"notes": ["The relaxed crystal is itself among the listed phases, one from Alexandria.", "No lower state came from starting with parallel or opposed spins."]}, "run_times": {"relaxation_and_ground_state": ["The learned potential PET-MAD, first guess at the structure, which DFT may not use (6 atoms): 10 s on 4 vCPUs (AMD EPYC).", "r²SCAN single point, 11 runs: from 7 s (6 atoms, 288 k-points, light settings) to 24 s (12 atoms, 144 k-points, spin-polarised, light settings) on 4 vCPUs (AMD EPYC), summing to 2.5 min.", "r²SCAN relaxation (6 atoms, 324 k-points, 4 steps): 13 s on 4 vCPUs (AMD EPYC).", "r²SCAN relaxation (6 atoms, 768 k-points, 5 steps): 13 s on 16 vCPUs (AMD EPYC).", "r²SCAN single point with band energies (6 atoms, 392 k-points, bands at 196 k-points): 17 s on 4 vCPUs (AMD EPYC).", "Together these used 16 vCPU-minutes."]}}